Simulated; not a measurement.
{"formula": "V6AlAs", "space_group": "Pm-3", "property": "electric field gradients and quadrupole couplings", "method": {"name": "r²SCAN", "program": "dft", "known_error": "In our tests on 74 crystals, none a known magnet or with a U, 83 quadrupole couplings lay typically 10% from the measured ones, but small ones can be far off, and in four salts with nearly degenerate d orbitals Fe's Mössbauer splittings were mostly 1.6 to 3 times too large."}, "notes": ["The gradients are for atoms at rest. Vzz is the tensor's principal value of largest size. A coupling is the size of eQVzz/h, for the isotope's tabulated quadrupole moment Q (Stone, IAEA, INDC(NDS)-0833, 2021).", "The gradients are those of the magnetic state, whose order, uneven filling of the orbitals or slight distortion can give a site a gradient or an asymmetry that the structure's symmetry forbids. Where it makes a site's atoms differ, the largest is given. An NQR line leaves out the hyperfine field of that order, which would split it."], "caution": "The crystal's structure or ground state is in some doubt; see the notes after the results.", "values": {"sites": {"V": {"Vzz_1e21_V_per_m2": -3.06, "asymmetry": 0.03, "Vzz_axis": "along ⟨100⟩", "isotope": "51V", "quadrupole_coupling_size_MHz": 3.84, "highest_NQR_line_MHz": 0.824}, "Al": {"Vzz_1e21_V_per_m2": 0.0}, "As": {"Vzz_1e21_V_per_m2": 0.0}}}, "structure": {"cell": {"a": 4.746}, "sites": [["V", "6f", 0.2524, 0, 0.5], ["Al", "1a", 0, 0, 0], ["As", "1b", 0.5, 0.5, 0.5]], "relaxed_in": "r²SCAN", "starting_structure": "a calculated one, made by putting other elements into a structure from the Materials Project or the Crystallography Open Database and relaxing it with the learned potential PET-OMat"}, "ground_state": {"method": "r²SCAN", "program": "dft", "energy_above_hull_meV_per_atom": 50, "magnetic_order": "ferromagnetic", "kind_of_order_is_decided_in_this_method": false}, "notes_on_the_results": {"notes": ["Among the atoms of V, Vzz lies along 3 different directions.", "By Löwdin's projections, V's d orbitals hold 4.06 electrons, and dxy + dx²−y² − (dxz + dyz)/2 − dz² is −0.02, with z along the axis of Vzz. These counts move charge from anions to cations, so they compare only between sites with like neighbours, and to about 0.03 electron. A positive imbalance makes Vzz more positive, but uneven p orbitals, which aren't counted, often outweigh it.", "The remaining notes are on the crystal's structure and ground state.", "The magnetic order is undecided, since the lowest states are too close to rank with confidence. DFT often gives a metal weak moments that the real one lacks, so this one's may not be real."]}, "run_times": {"this_property": ["r²SCAN single point with electric field gradients, 2 runs (8 atoms, spin-polarised): 25 s (2,000 k-points) and 32 s (3,456 k-points) on 16 vCPUs (AMD EPYC).", "r²SCAN single point (8 atoms, 864 k-points, spin-polarised): 44 s on 4 vCPUs (AMD EPYC).", "Together these used 18 vCPU-minutes."]}}